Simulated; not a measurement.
{"formula": "TiMoN2", "space_group": "P4/mmm", "property": "phonon-limited electrical resistivity", "method": {"name": "An attempt at harmonic phonons and their coupling to each spin's electrons by linear response in PBEsol, without spin–orbit coupling", "program": "dft", "known_error": "It leaves out magnons and disorder of the spins, and in our tests it gave 0.24 to 0.79 times the measured resistivities of seven magnets that are ordered at 300 K, and Fe's current a polarisation of 21%, against 77% measured in a film (arXiv:2412.20531)."}, "notes": ["It's in PBEsol since the DFT code's linear response in r²SCAN doesn't take magnets."], "caution": "The crystal's structure or ground state is in some doubt; see the notes after the results.", "values": {"resistivity_300K_microohm_cm": null}, "structure": {"cell": {"a": 3.03, "c": 4.3}, "sites": [["Ti", "1a", 0, 0, 0], ["Mo", "1d", 0.5, 0.5, 0.5], ["N", "1b", 0, 0, 0.5], ["N", "1c", 0.5, 0.5, 0]], "relaxed_in": "r²SCAN", "starting_structure": "an ordered model of a disordered alloy, made by putting other elements into a structure from the Materials Project or the Crystallography Open Database and relaxing it with the learned potential PET-OMat"}, "ground_state": {"method": "r²SCAN", "program": "dft", "energy_above_hull_meV_per_atom": 195, "magnetic_order": "antiferromagnetic"}, "notes_on_the_results": {"notes": ["No value is given. PBEsol loses its moments, so the response would be of another state than the ground state's. Either state may be the real one.", "The remaining notes are on the crystal's structure and ground state.", "Only some starts reach its moments, and DFT often gives such a metal moments that the real one lacks, so this one's may not be real."]}, "run_times": {"this_property": ["PBEsol single point, 3 runs (8 atoms): from 6 s (108 k-points, spin-polarised) to 11 s (1,134 k-points, spin-polarised) on 4 vCPUs (AMD EPYC), summing to 24 s.", "PBEsol relaxation (8 atoms, 432 k-points, 6 steps): 10 s on 4 vCPUs (AMD EPYC).", "Together these used 2.3 vCPU-minutes."]}}